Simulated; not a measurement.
{"formula": "K3LiPtO4", "space_group": "C2/c", "property": "magnetic ground state among collinear orders", "method": {"name": "r²SCAN", "program": "dft", "known_error": "On insulators without a U in our tests, it told rightly whether a magnet has a net moment or is an antiferromagnet in 124 of 135, missed measured ordered moments by 0.4 μB on average, and gave an order to 9 of 22 that really have none. Its competing phases and elements may have used any of our builds. Put on one zero, their energies agreed within 0.13 meV per atom in nine of ten, but about one magnetic run in fifty ended in another state."}, "notes": ["The moments are spins alone, and a site's is that within a sphere whose radius is about 0.4 of its atom's shortest bond.", "A label such as O1 counts that element's sites, in the structure's order.", "The values with spin–orbit coupling rest on a further run, with no atom moved and the spins started along c. All the others leave it out.", "The magnetic orders were compared without spin–orbit coupling, which is strong on Pt, and can change which is lowest."], "caution": "Some of these results are doubtful; see the notes after them.", "values": {"magnetic_order": "antiferromagnetic", "kind_of_order_is_decided_in_this_method": true, "net_moment_μB_per_formula_unit": 0.0, "site_moments_μB": {"Pt": [0.67, -0.67], "O1": [0.35, -0.35], "O2": [0.1, -0.1]}, "with_spin_orbit": {"sizes_of_spin_moments_μB": {"Pt": 0.6, "O": {"from": 0.09, "to": 0.31}}}, "without_it_on_the_same_k_points": {"sizes_of_spin_moments_μB": {"Pt": 0.67, "O": {"from": 0.1, "to": 0.35}}}, "list_of_orders": [{"order": "spins opposed in all of the Pt–Pt pairs at 5.41 Å, none at 5.63 Å and all at 7.18 Å", "energy_meV_per_magnetic_atom": -1.6}, {"order": "spins opposed in all of the Pt–Pt pairs at 5.41 Å, half at 5.63 Å and half at 7.18 Å", "energy_meV_per_magnetic_atom": -1.5}, {"order": "the ground state's order (spins opposed in all of the Pt–Pt pairs at 5.41 Å, all at 5.63 Å and none at 7.18 Å)", "energy_meV_per_magnetic_atom": -1.4}, {"order": "spins opposed in half of the Pt–Pt pairs at 5.41 Å, half at 5.63 Å and none at 7.18 Å", "energy_meV_per_magnetic_atom": -0.6}, {"order": "parallel spins", "energy_meV_per_magnetic_atom": 0}]}, "structure": {"cell": {"a": 10.662, "b": 9.626, "c": 5.852, "beta": 104.22}, "sites": [["K", "4e", 0, 0.092, 0.25], ["K", "8f", 0.1595, 0.4073, 0.4837], ["Li", "4e", 0, 0.7728, 0.25], ["Pt", "4c", 0.25, 0.25, 0], ["O", "8f", 0.0909, 0.3262, 0.0272], ["O", "8f", 0.1541, 0.139, 0.7258]], "relaxed_in": "r²SCAN", "starting_structure": "a calculated one from the Open Quantum Materials Database"}, "ground_state": {"method": "r²SCAN", "program": "dft", "energy_above_hull_meV_per_atom": 0}, "notes_on_the_results": {"notes": ["By their coarse meshes of k-points, the list's energies can be several meV off.", "Spins are opposed in all of the Pt–Pt pairs at 5.41 Å and in all at 5.63 Å. The spins form alternating (110) layers, 3.5 Å apart.", "This is the lowest state found from nine collinear starts. The list's distances and energies, per Pt, are from rougher runs with fewer k-points, on the structure relaxed from parallel spins. With the full k-points, and relaxed only where that promised a gain, this state lies 1.4 meV per Pt below parallel spins. Relaxing this order promised next to no gain, so its structure is the one to which the parallel start relaxed. The order that is lowest in the list has no final run to set against this one, so the pattern of the opposed spins is in doubt. The list leaves out further states, from −0.4 up.", "Without a U, the gap in r²SCAN of a compound with moments on an open d shell can be several times too narrow."]}}